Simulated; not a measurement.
{"series": "Wet etching by HF, with 3 further water molecules: Ge–H, with OH or GeH₃ on the centre", "what_changes": "the number of GeH₃ groups on the centre", "about": "These values are gathered from the members' own records, and the series may have further members that aren't given here. A pair of members is compared in the methods that have both. The methods disagree on it if two put it in opposite orders, each by more than any stated margin, and it's otherwise too close to tell if one is within that margin. Signs are counted likewise. A percentage is null where the mean size is within the margin. Agreement between methods doesn't show that they're right.", "quantities": [{"quantity": "the free-energy barrier at 25 °C, in kJ/mol, as the largest rise from the separate reactants, their complex or an intermediate", "methods_and_checks": ["Each cluster is a free molecule, whose name gives the bond that breaks after a dash, or as atoms 1 and 2 of its SMILES, and one step's rate isn't a film's etch rate. The functionals' values are def2-TZVPD single points by PySCF 2.15.1, in SMD water unless another continuum is named, on B3LYP-D4's structures, which a learned potential proposed, and with B3LYP-D4's vibrations. Any CCSD(T) is Psi4 1.11's DLPNO, with MP2's correction to the basis limit and ωB97M-V's solvation. The separate reactants are the cluster alone, and the etchant with its waters, each at 1 mol/L but for water, which is pure. Every method's barrier is along the path whose top is the lowest found by ωB97M-V, though it may start from a minimum beside that path, and every method's highest free energy is on that same path, which needn't be the lowest by the other methods. These calculations missed their check against measurements. ωB97M-V's barriers are 13 kJ/mol (17%) off on average for molecules in water, and order 49 of 53 clearly different pairs rightly, but its differences are about as far off as the measured ones are large. Against films' etch rates it's 27 kJ/mol (30%) off for Si, Ge and their compounds, and 44 (54%) too low for metals' oxides. It orders only 24 of 35 clear pairs of films rightly, and wrongly makes nitride faster than silica in dilute HF, and Ge slower than Si in H₂O₂."], "members": [{"member": "Ge(OH)₃–H", "note": "Associative.", "ωB97M-V": 121.3, "PBE0-D3(BJ)": 115.9, "r²SCAN-D4": 98.8, "LC-ωPBE-D3(BJ)": 127.2, "CCSD(T)": 135.7, "ωB97M-V in C-PCM": 116.9}, {"member": "Ge(GeH₃)(OH)₂–H", "note": "Associative.", "ωB97M-V": 119.5, "PBE0-D3(BJ)": 110.5, "r²SCAN-D4": 93.1, "LC-ωPBE-D3(BJ)": 124.9, "ωB97M-V in C-PCM": 113.7}, {"member": "Ge(GeH₃)₂(OH)–H", "note": "Direct.", "ωB97M-V": 125.9, "PBE0-D3(BJ)": 117.2, "r²SCAN-D4": 102.8, "LC-ωPBE-D3(BJ)": 130.6, "ωB97M-V in C-PCM": 129.0}, {"member": "Ge(GeH₃)₃–H", "note": "Direct.", "ωB97M-V": 148.5, "PBE0-D3(BJ)": 144.3, "r²SCAN-D4": 134.0, "LC-ωPBE-D3(BJ)": 150.2, "ωB97M-V in C-PCM": 172.9}], "agreement": {"margin": 4.0, "all methods": {"on_each_member's_sign": {"agree": 4, "disagree": 0}, "on_each_pair's_order": {"agree": 4, "disagree": 0, "too_close_to_tell": 2}}, "PBE0-D3(BJ) against ωB97M-V": {"on_each_member's_sign": {"agree": 4, "disagree": 0}, "on_each_pair's_order": {"agree": 4, "disagree": 0, "too_close_to_tell": 2}, "mean_difference": -6.82, "mean_absolute_difference_as_percent_of_the_mean_size": 5.3, "mean_absolute_difference_in_changes_between_members_as_percent_of_their_mean_size": 19.3}, "r²SCAN-D4 against ωB97M-V": {"on_each_member's_sign": {"agree": 4, "disagree": 0}, "on_each_pair's_order": {"agree": 4, "disagree": 0, "too_close_to_tell": 2}, "mean_difference": -21.6, "mean_absolute_difference_as_percent_of_the_mean_size": 16.8, "mean_absolute_difference_in_changes_between_members_as_percent_of_their_mean_size": 39.6}, "LC-ωPBE-D3(BJ) against ωB97M-V": {"on_each_member's_sign": {"agree": 4, "disagree": 0}, "on_each_pair's_order": {"agree": 4, "disagree": 0, "too_close_to_tell": 2}, "mean_difference": 4.42, "mean_absolute_difference_as_percent_of_the_mean_size": 3.4, "mean_absolute_difference_in_changes_between_members_as_percent_of_their_mean_size": 14.5}, "ωB97M-V in C-PCM against ωB97M-V": {"on_each_member's_sign": {"agree": 4, "disagree": 0}, "on_each_pair's_order": {"agree": 5, "disagree": 0, "too_close_to_tell": 1}, "mean_difference": 4.33, "mean_absolute_difference_as_percent_of_the_mean_size": 7.3, "mean_absolute_difference_in_changes_between_members_as_percent_of_their_mean_size": 107.1}}}, {"quantity": "the path's highest free energy above the separate reactants at 25 °C, in kJ/mol", "methods_and_checks": ["Each cluster is a free molecule, whose name gives the bond that breaks after a dash, or as atoms 1 and 2 of its SMILES, and one step's rate isn't a film's etch rate. The functionals' values are def2-TZVPD single points by PySCF 2.15.1, in SMD water unless another continuum is named, on B3LYP-D4's structures, which a learned potential proposed, and with B3LYP-D4's vibrations. Any CCSD(T) is Psi4 1.11's DLPNO, with MP2's correction to the basis limit and ωB97M-V's solvation. The separate reactants are the cluster alone, and the etchant with its waters, each at 1 mol/L but for water, which is pure. Every method's barrier is along the path whose top is the lowest found by ωB97M-V, though it may start from a minimum beside that path, and every method's highest free energy is on that same path, which needn't be the lowest by the other methods. These calculations missed their check against measurements. ωB97M-V's barriers are 13 kJ/mol (17%) off on average for molecules in water, and order 49 of 53 clearly different pairs rightly, but its differences are about as far off as the measured ones are large. Against films' etch rates it's 27 kJ/mol (30%) off for Si, Ge and their compounds, and 44 (54%) too low for metals' oxides. It orders only 24 of 35 clear pairs of films rightly, and wrongly makes nitride faster than silica in dilute HF, and Ge slower than Si in H₂O₂."], "members": [{"member": "Ge(OH)₃–H", "ωB97M-V": 121.3, "PBE0-D3(BJ)": 115.9, "r²SCAN-D4": 98.8, "LC-ωPBE-D3(BJ)": 127.2, "CCSD(T)": 135.7, "ωB97M-V in C-PCM": 116.9}, {"member": "Ge(GeH₃)(OH)₂–H", "ωB97M-V": 119.5, "PBE0-D3(BJ)": 110.5, "r²SCAN-D4": 93.1, "LC-ωPBE-D3(BJ)": 124.9, "ωB97M-V in C-PCM": 113.7}, {"member": "Ge(GeH₃)₂(OH)–H", "ωB97M-V": 125.9, "PBE0-D3(BJ)": 117.2, "r²SCAN-D4": 102.8, "LC-ωPBE-D3(BJ)": 130.6, "ωB97M-V in C-PCM": 129.0}, {"member": "Ge(GeH₃)₃–H", "ωB97M-V": 148.5, "PBE0-D3(BJ)": 144.3, "r²SCAN-D4": 134.0, "LC-ωPBE-D3(BJ)": 150.2, "ωB97M-V in C-PCM": 172.9}], "agreement": {"margin": 4.0, "all methods": {"on_each_member's_sign": {"agree": 4, "disagree": 0}, "on_each_pair's_order": {"agree": 4, "disagree": 0, "too_close_to_tell": 2}}, "PBE0-D3(BJ) against ωB97M-V": {"on_each_member's_sign": {"agree": 4, "disagree": 0}, "on_each_pair's_order": {"agree": 4, "disagree": 0, "too_close_to_tell": 2}, "mean_difference": -6.82, "mean_absolute_difference_as_percent_of_the_mean_size": 5.3, "mean_absolute_difference_in_changes_between_members_as_percent_of_their_mean_size": 19.3}, "r²SCAN-D4 against ωB97M-V": {"on_each_member's_sign": {"agree": 4, "disagree": 0}, "on_each_pair's_order": {"agree": 4, "disagree": 0, "too_close_to_tell": 2}, "mean_difference": -21.6, "mean_absolute_difference_as_percent_of_the_mean_size": 16.8, "mean_absolute_difference_in_changes_between_members_as_percent_of_their_mean_size": 39.6}, "LC-ωPBE-D3(BJ) against ωB97M-V": {"on_each_member's_sign": {"agree": 4, "disagree": 0}, "on_each_pair's_order": {"agree": 4, "disagree": 0, "too_close_to_tell": 2}, "mean_difference": 4.42, "mean_absolute_difference_as_percent_of_the_mean_size": 3.4, "mean_absolute_difference_in_changes_between_members_as_percent_of_their_mean_size": 14.5}, "ωB97M-V in C-PCM against ωB97M-V": {"on_each_member's_sign": {"agree": 4, "disagree": 0}, "on_each_pair's_order": {"agree": 5, "disagree": 0, "too_close_to_tell": 1}, "mean_difference": 4.33, "mean_absolute_difference_as_percent_of_the_mean_size": 7.3, "mean_absolute_difference_in_changes_between_members_as_percent_of_their_mean_size": 107.1}}}, {"quantity": "the free energy of the whole reaction with the neutral reagent, between separate molecules with no explicit water at 25 °C, in kJ/mol", "methods_and_checks": ["Each cluster is a free molecule, whose name gives the bond that breaks after a dash, or as atoms 1 and 2 of its SMILES, and one step's rate isn't a film's etch rate. The functionals' values are def2-TZVPD single points by PySCF 2.15.1, in SMD water unless another continuum is named, on B3LYP-D4's structures, which a learned potential proposed, and with B3LYP-D4's vibrations. Any CCSD(T) is Psi4 1.11's DLPNO, with MP2's correction to the basis limit and ωB97M-V's solvation. The separate reactants are the cluster alone, and the etchant with its waters, each at 1 mol/L but for water, which is pure.", "Against eight measured equilibria, ωB97M-V's net reactions are 28 kJ/mol (109%) too favourable for the four in which HF replaces a borate's OH, and 6 (47%) off on average for the rest.", "Against the NBS tables (Wagman et al., J. Phys. Chem. Ref. Data 11, Suppl. 2, 1982), ωB97M-V in SMD hydrates a lone HF 14 kJ/mol (43%) too weakly, and a water 4 kJ/mol (16%) too strongly, which by itself makes the side with HF too high."], "members": [{"member": "Ge(OH)₃–H", "ωB97M-V": -36.8, "PBE0-D3(BJ)": -30.9, "r²SCAN-D4": -46.0, "LC-ωPBE-D3(BJ)": -34.2, "CCSD(T)": -32.6, "ωB97M-V in C-PCM": -42.1}, {"member": "Ge(GeH₃)(OH)₂–H", "ωB97M-V": -57.3, "PBE0-D3(BJ)": -48.9, "r²SCAN-D4": -64.4, "LC-ωPBE-D3(BJ)": -51.9, "CCSD(T)": -51.0, "ωB97M-V in C-PCM": -57.8}, {"member": "Ge(GeH₃)₂(OH)–H", "ωB97M-V": -52.0, "PBE0-D3(BJ)": -42.6, "r²SCAN-D4": -57.4, "LC-ωPBE-D3(BJ)": -46.2, "CCSD(T)": -43.9, "ωB97M-V in C-PCM": -50.6}, {"member": "Ge(GeH₃)₃–H", "ωB97M-V": -24.2, "PBE0-D3(BJ)": -15.7, "r²SCAN-D4": -29.7, "LC-ωPBE-D3(BJ)": -18.0, "CCSD(T)": -15.6, "ωB97M-V in C-PCM": -21.1}], "agreement": {"margin": 4.0, "all methods": {"on_each_member's_sign": {"agree": 4, "disagree": 0}, "on_each_pair's_order": {"agree": 6, "disagree": 0}}, "PBE0-D3(BJ) against ωB97M-V": {"on_each_member's_sign": {"agree": 4, "disagree": 0}, "on_each_pair's_order": {"agree": 6, "disagree": 0}, "mean_difference": 8.05, "mean_absolute_difference_as_percent_of_the_mean_size": 18.9, "mean_absolute_difference_in_changes_between_members_as_percent_of_their_mean_size": 9.3}, "r²SCAN-D4 against ωB97M-V": {"on_each_member's_sign": {"agree": 4, "disagree": 0}, "on_each_pair's_order": {"agree": 6, "disagree": 0}, "mean_difference": -6.8, "mean_absolute_difference_as_percent_of_the_mean_size": 16.0, "mean_absolute_difference_in_changes_between_members_as_percent_of_their_mean_size": 11.4}, "LC-ωPBE-D3(BJ) against ωB97M-V": {"on_each_member's_sign": {"agree": 4, "disagree": 0}, "on_each_pair's_order": {"agree": 6, "disagree": 0}, "mean_difference": 5.0, "mean_absolute_difference_as_percent_of_the_mean_size": 11.7, "mean_absolute_difference_in_changes_between_members_as_percent_of_their_mean_size": 9.8}, "CCSD(T) against ωB97M-V": {"on_each_member's_sign": {"agree": 4, "disagree": 0}, "on_each_pair's_order": {"agree": 6, "disagree": 0}, "mean_difference": 6.8, "mean_absolute_difference_as_percent_of_the_mean_size": 16.0, "mean_absolute_difference_in_changes_between_members_as_percent_of_their_mean_size": 13.1}, "ωB97M-V in C-PCM against ωB97M-V": {"on_each_member's_sign": {"agree": 4, "disagree": 0}, "on_each_pair's_order": {"agree": 6, "disagree": 0}, "mean_difference": -0.325, "mean_absolute_difference_as_percent_of_the_mean_size": 6.0, "mean_absolute_difference_in_changes_between_members_as_percent_of_their_mean_size": 23.7}}}]}